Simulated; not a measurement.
{"formula": "Sr3HfTi2O9", "space_group": "P-3m1", "property": "band gap", "method": {"name": "HSE06, without phonons or spin–orbit coupling, but for the values that name the coupling", "program": "dft", "known_error": "In our tests on 25 oxides of early transition metals to which it gave 2 to 4 eV, HSE06 missed the measured gap, mostly an edge of absorption, by 0.4 eV on average, and was usually too wide."}, "notes": ["HSE06's band edges were sought on its k-mesh, at points where the ground state's bands lie at or near their edges, and where its own levels pointed to a narrower gap. So a place that symmetry doesn't fix is usually taken from those bands, and is only rough.", "The change that spin–orbit coupling makes to the gap is from HSE06 made self-consistent with it.", "Coordinates of k are in the reciprocal axes of the conventional cell."], "values": {"band_gap_eV": 3.79, "gap_type": "indirect", "valence_top_at": "A", "conduction_bottom_at": "Γ", "least_direct_gap_eV": 4.0, "least_direct_gap_at": "near k = (0.02, 0.11, 0.19)", "band_gap_with_spin_orbit_eV": 3.77, "least_direct_gap_with_spin_orbit_eV": 4.0}, "structure": {"cell": {"a": 5.619, "c": 6.899}, "sites": [["Sr", "1a", 0, 0, 0], ["Sr", "2d", "1/3", "2/3", 0.3245], ["Hf", "1b", 0, 0, 0.5], ["Ti", "2d", "1/3", "2/3", 0.8375], ["O", "3e", 0.5, 0, 0], ["O", "6i", 0.171, 0.829, 0.674]], "relaxed_in": "r²SCAN", "starting_structure": "a calculated one from the Alexandria database"}, "ground_state": {"method": "r²SCAN", "program": "dft", "energy_above_hull_meV_per_atom": 18, "band_gap_eV": 2.69, "band_gap_with_spin_orbit_eV": 2.67, "magnetic_order": "none"}, "run_times": {"this_property": ["HSE06 single point with band energies, 2 runs (15 atoms): 10 s (18 k-points, bands at 1 k-point) and 31 s (4×4×4 k-mesh, bands at 2 k-points) on 16 vCPUs (AMD EPYC).", "HSE06+SOC single point with band energies (15 atoms, 18 k-points, bands at 1 k-point): 80 s on 16 vCPUs (AMD EPYC).", "Together these used 32 vCPU-minutes."]}}